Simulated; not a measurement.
{"material": "Hf0.5Zr0.5O2 with Y on 6.25% of the cation sites and H on 3.12% of the anion sites, stress-free", "series": ["Hf0.5Zr0.5O2 with 2 Y on cation sites and 2 X on anion sites, in a cell of 32 formula units, stress-free: the element X changes", "Hf0.5Zr0.5O2 with 2 X on cation sites and 2 H on anion sites, in a cell of 32 formula units, stress-free: the element X changes", "Hf0.5Zr0.5O2 with n Y on cation sites and n H on anion sites, in a cell of 32 formula units, stress-free: the number n changes", "Fluorite oxides with 2 Y on cation sites and 2 H on anion sites, in a cell of 32 formula units, stress-free: the host changes"], "method": "Plane-wave PAW DFT in our DFT code, with static nuclei, in a neutral periodic cell of 32 formula units, Hf15Zr15Y2O62H2. Structures were searched with the learned potential PET-MAD, which also proposed the steps, and relaxed on r²SCAN+rVV10's forces at the k-point (¼, ¼, ¼). Values in r²SCAN, PBEsol and LDA are each relaxed again in that functional, on its own lattice, and HSE06's are single points on the r²SCAN+rVV10 structures. Energies, gaps and charges are taken on four k-points that include Γ, after a search for lower electronic states, which also tries spin in the main method, and in the others if the gap is narrow. A gap is between the last filled and the first empty level there, a defect's included. The smooth cutoff is centred at 570 eV, or 510 eV in HSE06. The cell's edges are free and its angles held, but for the monoclinic phase's own. The polar phase's long axis is a, its polar and spacer layers alternate along b, and its polar axis is c. Space groups are those of the pure oxides. Each phase was tested for a plateau by relaxing its atoms further, towards 0.001 eV/Å, and then its cell if they moved, and any fall of over 0.5 meV per formula unit was kept. The cations are in one fixed quasi-random arrangement. Coordinations are Hoppe's effective ones, with their weighted bond lengths. PET-MAD tried each compensating vacancy or guest anion on each site in turn, separately in each stress-free phase. The search for the tetragonal phase leans against forms in which Hf and Zr lose their eighth bond, and of two searches for a sevenfold phase, one that keeps it whole is preferred to one that half collapses. Two cells' levels are lined up by the mean electrostatic potential at their O atoms. There is no vibrational, surface or interface energy.", "known_errors": ["The checks against measurements give mean differences, for r²SCAN+rVV10 unless another method is named. Our marks were set beforehand. A value's is in brackets, and changes between compositions or stresses have to be within 50% of their size, with 80% going the right way.", "The polar phase's lattice constants, against measured ones of HfO2 with Ce, Y or Zr and of ZrO2: 0.6% off on 16 values (mark 1%). This met our marks.", "The HSE06 gap, against a film of Hf0.5Zr0.5O2: 6% too high on 1 value (mark 10%). This met our marks.", "The tetragonal phase's energy over the monoclinic's at 0 K, against the heats of that change in hot HfO2 and ZrO2: 28% too high on 2 values (mark 30%); the change is 98% off. This missed our marks.", "Whether the dopants with which one lab found a high remanent polarisation (Y, La, Sr, Ba, Nd, Sm and Er) favour polar over monoclinic HfO2, at 6.25%, more than those with a low one (Al, Ga, In, Mg, Co and Ni): 42 of 42 pairs go the right way. This met our marks. The order within either group wasn't tested.", "Which way HfO2's phases move with more Y, Sr, Ba, Mg or Ce, against experiment: 5 of 6 go the right way. This met our marks. The wrong one is Mg's.", "Other dopants weren't checked, nor the effects of vacancies or strain.", "VASP's r²SCAN+rVV10 differs by 6% on 23 energies (of 36 meV per formula unit on average).", "In undoped crystals, on 33 energies (of 47 meV per formula unit on average), the differences from the RPA are 6% for r²SCAN+rVV10, 33% for r²SCAN, 13% for PBEsol, 35% for LDA and 50% for HSE06.", "A doped cell's stress-free phases are searched twice, the second time harder. So a lower form may remain.", "Another quasi-random arrangement of the dopants changed 84 energies between phases by 24% on average, and 28 meV per formula unit at most."], "energy_over_the_polar_phase_meV_per_formula_unit": {"monoclinic (P2₁/c)": {"r²SCAN+rVV10": -30.6, "r²SCAN": -47.5, "PBEsol": -48.1, "LDA": -35.7, "HSE06": -59.3, "methods_agree_on_the_sign": "yes"}, "antipolar orthorhombic (Pbca)": {"r²SCAN+rVV10": -12.7, "r²SCAN": -9.1, "PBEsol": -10.2, "LDA": -12.1, "HSE06": -6.7, "methods_agree_on_the_sign": "yes"}, "tetragonal (P4₂/nmc)": {"r²SCAN+rVV10": 40.0, "r²SCAN": 41.5, "PBEsol": 36.6, "LDA": 23.4, "HSE06": 42.1, "methods_agree_on_the_sign": "yes"}}, "lowest_of_these": {"r²SCAN+rVV10": "monoclinic", "r²SCAN": "monoclinic", "PBEsol": "monoclinic", "LDA": "monoclinic", "HSE06": "monoclinic"}, "r²SCAN+rVV10_over_the_polar_phase_in_two_other_quasi_random_arrangements_searched_once_meV_per_formula_unit": [{"monoclinic": -33.1, "antipolar": -12.3, "tetragonal": 38.6}, {"monoclinic": -34.3, "antipolar": -11.7, "tetragonal": 36.9}], "changes": {"from": "Hf0.5Zr0.5O2, stress-free", "the monoclinic (P2₁/c) phase's energy over the polar phase's, in meV per formula unit": {"r²SCAN+rVV10": 8.3, "r²SCAN": 8.2, "PBEsol": 8.3, "LDA": 8.5, "HSE06": 6.3, "methods_agree_on_the_sign": "yes"}, "the antipolar orthorhombic (Pbca) phase's energy over the polar phase's, in meV per formula unit": {"r²SCAN+rVV10": 4.1, "r²SCAN": 3.9, "PBEsol": 3.8, "LDA": 3.8, "HSE06": 3.8, "methods_agree_on_the_sign": "yes"}, "the tetragonal (P4₂/nmc) phase's energy over the polar phase's, in meV per formula unit": {"r²SCAN+rVV10": -13.9, "r²SCAN": -14.9, "PBEsol": -13.9, "LDA": -15.8, "HSE06": -12.1, "methods_agree_on_the_sign": "yes"}, "the polar phase's gap, in eV": {"r²SCAN+rVV10": -0.04, "r²SCAN": -0.04, "PBEsol": -0.03, "LDA": -0.04, "HSE06": -0.06, "methods_agree_on_the_sign": "too close to tell"}, "the polar phase's last filled and first empty levels, in eV": {"HSE06": [-0.01, -0.07]}}, "phases": {"polar orthorhombic (Pca2₁)": {"search": "PET-MAD relaxed 171 starts, of which 171 kept this phase, and r²SCAN+rVV10 refined 18.", "r²SCAN+rVV10": {"a_b_c_A": [5.258, 5.053, 5.084], "volume_per_cation_site_A3": 33.76, "by_element": {"Y": {"coordination": 6.9, "bond_A": 2.255, "bader_charge_e": 2.23}, "Hf": {"coordination": 6.8, "bond_A": 2.131, "bader_charge_e": 2.72}, "Zr": {"coordination": 6.7, "bond_A": 2.143, "bader_charge_e": 2.68}, "O": {"coordination": 3.4, "bond_A": 2.14, "bader_charge_e": -1.36}, "H": {"coordination": 3.0, "bond_A": 2.148, "bader_charge_e": -0.66}}, "mean_anion_shifts_from_fluorite_A": {"tetragonal_along_a": 0.35, "polar_along_c": 0.279, "antipolar_along_c": 0.276}, "rms_shift_from_the_pure_phase_A": 0.07}, "r²SCAN": {"a_b_c_A": [5.274, 5.064, 5.098]}, "PBEsol": {"a_b_c_A": [5.248, 5.047, 5.076]}, "LDA": {"a_b_c_A": [5.203, 5.01, 5.034]}, "gap_eV": {"r²SCAN+rVV10": 4.54, "r²SCAN": 4.54, "PBEsol": 4.0, "LDA": 4.01, "HSE06": 5.66}, "lowest_sites_found": [{"what": "H", "bonded_sites": ["Hf", "Y", "Zr"], "nearest_dopant_A": 2.0}, {"what": "H", "bonded_sites": ["Hf", "Y", "Zr"], "nearest_dopant_A": 2.0}]}, "monoclinic (P2₁/c)": {"search": "PET-MAD relaxed 171 starts, of which 171 kept this phase, and r²SCAN+rVV10 refined 16.", "r²SCAN+rVV10": {"a_b_c_A": [5.305, 5.134, 5.203], "angles_deg": [90.0, 90.0, 99.2], "volume_per_cation_site_A3": 34.98, "by_element": {"Y": {"coordination": 6.9, "bond_A": 2.241, "bader_charge_e": 2.22}, "Hf": {"coordination": 6.7, "bond_A": 2.126, "bader_charge_e": 2.72}, "Zr": {"coordination": 6.7, "bond_A": 2.138, "bader_charge_e": 2.68}, "O": {"coordination": 3.4, "bond_A": 2.138, "bader_charge_e": -1.35}, "H": {"coordination": 2.9, "bond_A": 2.126, "bader_charge_e": -0.64}}}, "r²SCAN": {"a_b_c_A": [5.333, 5.155, 5.202], "angles_deg": [90.0, 90.0, 99.3]}, "PBEsol": {"a_b_c_A": [5.304, 5.134, 5.193], "angles_deg": [90.0, 90.0, 99.5]}, "LDA": {"a_b_c_A": [5.251, 5.09, 5.159], "angles_deg": [90.0, 90.0, 99.5]}, "gap_eV": {"r²SCAN+rVV10": 4.38, "r²SCAN": 4.39, "PBEsol": 3.84, "LDA": 3.83, "HSE06": 5.48}, "last_filled_and_first_empty_levels'_shifts_from_the_polar_phase_eV": {"HSE06": [-0.02, -0.19]}, "lowest_sites_found": [{"what": "H", "bonded_sites": ["Hf", "Y", "Zr"], "nearest_dopant_A": 2.0}, {"what": "H", "bonded_sites": ["Hf", "Y", "Zr"], "nearest_dopant_A": 2.0}]}, "antipolar orthorhombic (Pbca)": {"search": "PET-MAD relaxed 171 starts, of which 171 kept this phase, and r²SCAN+rVV10 refined 18.", "r²SCAN+rVV10": {"a_b_c_A": [5.249, 5.025, 5.085], "volume_per_cation_site_A3": 33.53, "by_element": {"Y": {"coordination": 6.9, "bond_A": 2.253, "bader_charge_e": 2.23}, "Hf": {"coordination": 6.9, "bond_A": 2.132, "bader_charge_e": 2.72}, "Zr": {"coordination": 6.8, "bond_A": 2.148, "bader_charge_e": 2.69}, "O": {"coordination": 3.4, "bond_A": 2.142, "bader_charge_e": -1.36}, "H": {"coordination": 3.0, "bond_A": 2.158, "bader_charge_e": -0.66}}}, "r²SCAN": {"a_b_c_A": [5.258, 5.039, 5.1]}, "PBEsol": {"a_b_c_A": [5.241, 5.02, 5.078]}, "LDA": {"a_b_c_A": [5.201, 4.981, 5.035]}, "gap_eV": {"r²SCAN+rVV10": 4.47, "r²SCAN": 4.46, "PBEsol": 3.9, "LDA": 3.9, "HSE06": 5.55}, "last_filled_and_first_empty_levels'_shifts_from_the_polar_phase_eV": {"HSE06": [-0.07, -0.18]}, "lowest_sites_found": [{"what": "H", "bonded_sites": ["Hf", "Y", "Zr"], "nearest_dopant_A": 2.0}, {"what": "H", "bonded_sites": ["Hf", "Hf", "Y"], "nearest_dopant_A": 2.0}]}, "tetragonal (P4₂/nmc)": {"search": "PET-MAD relaxed 171 starts, of which 160 kept this phase, and r²SCAN+rVV10 refined 18.", "r²SCAN+rVV10": {"a_b_c_A": [5.182, 5.075, 5.086], "volume_per_cation_site_A3": 33.45, "by_element": {"Y": {"coordination": 7.6, "bond_A": 2.294, "bader_charge_e": 2.25}, "Hf": {"coordination": 6.4, "bond_A": 2.131, "bader_charge_e": 2.73}, "Zr": {"coordination": 6.9, "bond_A": 2.157, "bader_charge_e": 2.69}, "O": {"coordination": 3.4, "bond_A": 2.153, "bader_charge_e": -1.36}, "H": {"coordination": 2.8, "bond_A": 2.122, "bader_charge_e": -0.62}}, "rms_shift_from_the_pure_phase_A": 0.12, "share_of_Hf_and_Zr_with_eight_bonds_of_those_that_vacancies_allow": 0.93}, "r²SCAN": {"a_b_c_A": [5.218, 5.097, 5.101]}, "PBEsol": {"a_b_c_A": [5.165, 5.067, 5.078]}, "LDA": {"a_b_c_A": [5.098, 5.027, 5.041]}, "gap_eV": {"r²SCAN+rVV10": 4.52, "r²SCAN": 4.55, "PBEsol": 3.96, "LDA": 3.89, "HSE06": 5.52}, "last_filled_and_first_empty_levels'_shifts_from_the_polar_phase_eV": {"HSE06": [0.17, 0.03]}, "lowest_sites_found": [{"what": "H", "bonded_sites": ["Hf", "Y", "Zr", "Zr"], "nearest_dopant_A": 2.1}, {"what": "H", "bonded_sites": ["Hf", "Zr", "Zr", "Zr"], "nearest_dopant_A": 4.0}]}, "non-polar orthorhombic (Pbcn)": {"search": "PET-MAD relaxed 171 starts, of which 171 kept this phase, and r²SCAN+rVV10 refined 18.", "not_found": "In r²SCAN+rVV10 it relaxed to a structure nearer to the polar phase. It ended 0.07 Å rms from the pure polar phase, with 0 atoms over 0.7 Å from its sites, and 4% of the way to another variant of it. That end lies at +0.0 meV per formula unit from the polar phase."}}, "r²SCAN+rVV10_structure_of_the_polar_phase": {"cell_A": [[10.516, 0.0, 0.0], [0.0, 10.106, 0.0], [0.0, 0.0, 10.167]], "fractional_positions": {"Y": "0.0123 0.0065 0.0047; 0.2387 0.5084 0.2533", "Hf": "0.0153 0.0103 0.4994; 0.9827 0.2412 0.7504; 0.0168 0.5087 0.5007; 0.9862 0.7401 0.2517; 0.2649 0.2413 0.5023; 0.2671 0.7434 0.5006; 0.4893 0.2391 0.2513; 0.4846 0.2414 0.7507; 0.5139 0.5084 0.9986; 0.5146 0.5115 0.4983; 0.4843 0.7433 0.2500; 0.7344 0.0105 0.7488; 0.7656 0.2431 0.9996; 0.7661 0.2429 0.5008; 0.7607 0.7370 0.0010", "Zr": "0.9841 0.2442 0.2514; 0.0153 0.5091 0.0011; 0.9856 0.7370 0.7432; 0.2350 0.0087 0.2535; 0.2321 0.0079 0.7480; 0.2635 0.2362 0.9928; 0.2339 0.5074 0.7501; 0.2656 0.7411 0.9999; 0.5170 0.0082 0.0000; 0.5161 0.0102 0.4998; 0.4843 0.7421 0.7494; 0.7381 0.0101 0.2478; 0.7336 0.5091 0.2513; 0.7328 0.5075 0.7493; 0.7654 0.7438 0.5002", "O": "0.1395 0.1475 0.1290; 0.1161 0.1470 0.3776; 0.1310 0.1456 0.6242; 0.1204 0.1514 0.8711; 0.0641 0.4073 0.1763; 0.1779 0.4072 0.4431; 0.0627 0.4126 0.6853; 0.1871 0.4136 0.9371; 0.1274 0.6540 0.1228; 0.1158 0.6485 0.3796; 0.1339 0.6455 0.6247; 0.1131 0.6435 0.8736; 0.0703 0.9105 0.1977; 0.1860 0.9151 0.4400; 0.0620 0.9118 0.6823; 0.1843 0.9041 0.9233; 0.3871 0.1131 0.1244; 0.3677 0.1123 0.3745; 0.3845 0.1086 0.6243; 0.3678 0.1030 0.8731; 0.4246 0.3497 0.4180; 0.3157 0.3379 0.6822; 0.4327 0.3399 0.9299; 0.3895 0.6104 0.1225; 0.3732 0.6161 0.3801; 0.3826 0.6052 0.6255; 0.3659 0.6056 0.8748; 0.3205 0.8437 0.1784; 0.4324 0.8471 0.4266; 0.3175 0.8404 0.6784; 0.4371 0.8405 0.9294; 0.6346 0.1464 0.1256; 0.6172 0.1477 0.3753; 0.6340 0.1469 0.6259; 0.6156 0.1440 0.8754; 0.5582 0.4108 0.1790; 0.6787 0.4096 0.4303; 0.5636 0.4096 0.6782; 0.6817 0.4108 0.9302; 0.6344 0.6450 0.1255; 0.6166 0.6473 0.3756; 0.6327 0.6437 0.6252; 0.6144 0.6439 0.8764; 0.5712 0.9098 0.1794; 0.6847 0.9120 0.4288; 0.5676 0.9112 0.6794; 0.6912 0.9096 0.9289; 0.8790 0.1165 0.1297; 0.8662 0.1069 0.3783; 0.8828 0.1060 0.6247; 0.8617 0.1104 0.8719; 0.8128 0.3454 0.1777; 0.9285 0.3442 0.4299; 0.8151 0.3402 0.6788; 0.9313 0.3422 0.9276; 0.8816 0.6088 0.1243; 0.8665 0.6076 0.3744; 0.8828 0.6044 0.6235; 0.8636 0.6133 0.8742; 0.8265 0.8481 0.1653; 0.9324 0.8418 0.4309; 0.8167 0.8402 0.6834", "H": "0.3219 0.3293 0.1707; 0.9297 0.8282 0.9204"}}, "notes_on_the_results": {"doubts": ["Of the Hf and Zr that could have eight bonds in the tetragonal cell, fewer keep them in r²SCAN (57%) than in r²SCAN+rVV10 (93%). So that cell has distorted there, and part of the difference between the functionals is one of structure."]}, "run_times": ["one phase's search with PET-MAD, and its r²SCAN+rVV10 relaxations in our DFT code, 20 runs (96 atoms): 749 to 4,162 s each on 8 vCPUs (AMD EPYC, AMD EPYC 9755, Intel Xeon).", "tighter r²SCAN+rVV10 relaxations of the phases in our DFT code, 12 runs (96 atoms): 48 to 116 s each on 8 vCPUs (AMD EPYC 9755).", "r²SCAN+rVV10 single points in our DFT code, with a search for lower electronic states and Bader charges (96 atoms): 1,677 s on 8 vCPUs (AMD EPYC 9755).", "the phases, bands and saddle relaxed again in r²SCAN, in our DFT code, with steps from PET-MAD (96 atoms): 2,313 s on 8 vCPUs (AMD EPYC 9755).", "tighter r²SCAN relaxations of the phases in our DFT code (96 atoms): 268 s on 8 vCPUs (AMD EPYC 9755).", "r²SCAN single points in our DFT code, with a search for lower electronic states (96 atoms): 773 s on 8 vCPUs (AMD EPYC 9755).", "the phases, bands and saddle relaxed again in PBEsol, in our DFT code, with steps from PET-MAD (96 atoms): 3,399 s on 8 vCPUs (AMD EPYC 9755).", "tighter PBEsol relaxations of the phases in our DFT code (96 atoms): 155 s on 8 vCPUs (AMD EPYC 9755).", "PBEsol single points in our DFT code, with a search for lower electronic states (96 atoms): 176 s on 8 vCPUs (AMD EPYC 9755).", "the phases, bands and saddle relaxed again in LDA, in our DFT code, with steps from PET-MAD (96 atoms): 2,246 s on 8 vCPUs (AMD EPYC 9755).", "tighter LDA relaxations of the phases in our DFT code (96 atoms): 136 s on 8 vCPUs (AMD EPYC 9755).", "LDA single points in our DFT code, with a search for lower electronic states (96 atoms): 175 s on 8 vCPUs (AMD EPYC 9755).", "HSE06 single points in our DFT code, with a search for lower electronic states, 2 runs (96 atoms): 66 to 81 s each on one H100.", "r²SCAN+rVV10 single points in our DFT code, with a search for lower electronic states, 3 runs (96 atoms): 186 to 262 s each on 8 vCPUs (AMD EPYC 9755)."]}